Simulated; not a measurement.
{"formula": "FeAu2InO6", "space_group": "C2/c", "property": "electric field gradients and quadrupole couplings", "method": {"name": "r²SCAN+U (U = 2.5 eV on Fe)", "program": "dft", "known_error": "These runs use the DFT code's usual PAW data, as the ground state did."}, "notes": ["The gradients are for atoms at rest. Vzz is the tensor's principal value of largest size. A coupling is the size of eQVzz/h, for the isotope's tabulated quadrupole moment Q (Stone, IAEA, INDC(NDS)-0833, 2021). A site's number counts its element's sites in the structure's order.", "Spin–orbit coupling is left out, which can move the gradients at and beside Au and In. In our tests it moved some heavy elements' by next to nothing, and Bi's in Bi₂Se₃ by over half.", "The gradients are those of the magnetic state, whose order, uneven filling of the orbitals or slight distortion can give a site a gradient or an asymmetry that the structure's symmetry forbids. Where it makes a site's atoms differ, the largest is given. An NQR line leaves out the hyperfine field of that order, which would split it.", "The remaining notes are on the crystal's structure and ground state.", "In our tests on oxides, the gap in r²SCAN with a U missed measured ones by 0.5 eV on average, and was about as often too wide as too narrow.", "r²SCAN+U can choose the wrong magnetic order, or give one to a crystal that really has none."], "values": {"sites": {"Fe": {"Vzz_1e21_V_per_m2": 7.43, "asymmetry": 0.15}, "Au": {"Vzz_1e21_V_per_m2": 10.7, "asymmetry": 0.5, "Vzz_axis": "at 50° to its shortest bond (to O)", "isotope": "197Au", "quadrupole_coupling_size_MHz": 141, "highest_NQR_line_MHz": 73.4}, "In": {"Vzz_1e21_V_per_m2": 17.3, "asymmetry": 0.43, "isotope": "115In", "quadrupole_coupling_size_MHz": 323, "highest_NQR_line_MHz": 53.0}, "O1": {"Vzz_1e21_V_per_m2": 9.04, "asymmetry": 0.65, "isotope": "17O", "quadrupole_coupling_size_MHz": 5.6, "highest_NQR_line_MHz": 1.57}, "O2": {"Vzz_1e21_V_per_m2": 10.2, "asymmetry": 0.66, "isotope": "17O", "quadrupole_coupling_size_MHz": 6.31, "highest_NQR_line_MHz": 1.76}, "O3": {"Vzz_1e21_V_per_m2": -16.1, "asymmetry": 0.61, "isotope": "17O", "quadrupole_coupling_size_MHz": 9.96, "highest_NQR_line_MHz": 2.81}}}, "structure": {"cell": {"a": 12.034, "b": 7.229, "c": 5.815, "beta": 106.51}, "sites": [["Fe", "4e", 0, 0.1124, 0.25], ["Au", "8f", 0.2466, 0.3712, 0.2557], ["In", "4e", 0, 0.6308, 0.25], ["O", "8f", 0.0743, 0.3303, 0.131], ["O", "8f", 0.0858, 0.0784, 0.6153], ["O", "8f", 0.185, 0.3769, 0.7635]], "relaxed_in": "r²SCAN+U (U = 2.5 eV on Fe)", "starting_structure": "a calculated one from the Alexandria database"}, "ground_state": {"method": "r²SCAN+U", "program": "dft", "energy_above_hull_meV_per_atom": 70, "magnetic_order": "antiferromagnetic"}, "notes_on_the_results": {"notes": ["By Löwdin's projections in the DFT code, Au's d orbitals hold 8.99 electrons, and dxy + dx²−y² − (dxz + dyz)/2 − dz² is +0.09, with z along the axis of Vzz. These counts move charge from anions to cations, so they compare only between sites with like neighbours, and to about 0.03 electron. A positive imbalance makes Vzz more positive, but uneven p orbitals, which aren't counted, often outweigh it.", "The gradient at Au is less sure than the known error says. Those of linear gold(I) were 11 to 38% too small, and those of square-planar gold(III) up to 1.9 mm/s off, most of all where the measured one is near zero."]}, "run_times": {"this_property": ["r²SCAN+U single point with electric field gradients (20 atoms, 150 k-points, spin-polarised): 2.2 min on 4 vCPUs (Intel Xeon).", "r²SCAN+U single point (20 atoms, 150 k-points, spin-polarised): 56 s on 16 vCPUs (AMD EPYC).", "Together these used 24 vCPU-minutes."]}}